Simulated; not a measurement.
{"formula": "Rh3Pt2Cu", "space_group": "C2/m", "property": "orbital make-up of the electronic states", "method": {"name": "r²SCAN, with Löwdin's projections of the states", "program": "our DFT code", "known_error": "In our tests on 61 crystals, our DFT code and VASP agreed within 0.05 eV on a centre and 1 point on a share nine times in ten, but another choice of orbitals often changes a share by 10 to 60% of itself, and typically moves a centre by 0.1 eV, or by 0.3 for an early metal's d and 0.7 for a metal's p."}, "notes": ["Our DFT code projects the states on free atoms' orbitals, made orthogonal by Löwdin's method, and our own script averages over energy, so counts and shares are approximate.", "A shell's centre is the mean energy of the middle 80% of its filled states, over all its element's atoms, and its marks are the means around their 10% and 90% points. Its count includes its share of the bonds, so a formally empty shell has one too.", "Energies are from the Fermi level, and states are counted down to −12 eV. A shell may have gaps between its marks, so its centre is a mean and needn't be a level. Weight in a distant band can pull a mark far out, and the centre too.", "Densities of states are of both spins, and are converged to about 5%, except beside narrow peaks and in dips. Those at the Fermi level are averaged over about 0.1 eV, so beside a steep edge they take in its tail.", "The rest of the states lies in shells that aren't named, such as most elements' outer s, or in no orbital, as between the atoms. Most metals' empty p shells aren't projected on, so their neighbours' counts and shares take in part of that weight.", "These states are calculated without spin–orbit coupling, which would split Pt 5d.", "The remaining notes are on the crystal's structure and ground state.", "The magnetic orders were compared without spin–orbit coupling, which is strong on Rh, and can change which is lowest.", "r²SCAN can give a metal moments that are too large, or that the real one lacks, and can choose the wrong order."], "structure": {"cell": {"a": 11.485, "b": 3.817, "c": 8.588, "beta": 116.48}, "sites": [["Rh", "4i", 0.0439, 0, 0.3795], ["Rh", "4i", 0.2909, 0, 0.6206], ["Rh", "4i", 0.3763, 0, 0.3797], ["Pt", "4i", 0.2109, 0, 0.8718], ["Pt", "4i", 0.4623, 0, 0.1268], ["Cu", "4i", 0.1242, 0, 0.1257]], "relaxed_in": "r²SCAN", "starting_structure": "a calculated one from the Alexandria database"}, "values": {"filled_shells": {"Rh 4d": {"electrons_per_atom": 8.2, "centre_eV": -2.97, "lower_mark_eV": -5.5, "upper_mark_eV": -0.5}, "Pt 5d": {"electrons_per_atom": 9.0, "centre_eV": -3.49, "lower_mark_eV": -5.9, "upper_mark_eV": -0.8}, "Cu 3d": {"electrons_per_atom": 9.7, "centre_eV": -2.56, "lower_mark_eV": -4.3, "upper_mark_eV": -1.2}}, "states_at_the_fermi_level_per_eV_per_atom": 1.17, "mean_states_per_eV_per_atom_in_ranges_from_the_fermi_level": {"−1.5 to 0 eV": 1.29, "−0.3 to 0 eV": 1.33, "0 to 0.3 eV": 1.13, "0 to 1.5 eV": 0.73}, "shares_at_the_fermi_level_percent": {"Rh 4d": 61, "Pt 5d": 27, "Cu 3d": 5, "the rest": 6}, "states_at_the_fermi_level_per_eV_per_atom_of_its_element": {"Rh 4d": 1.43, "Pt 5d": 0.95, "Cu 3d": 0.38}}, "ground_state": {"method": "r²SCAN", "program": "our DFT code", "energy_above_hull_meV_per_atom": 64, "magnetic_order": "ferromagnetic"}, "notes_on_the_results": {"notes": ["Within 1.5 eV of the Fermi level the density of states, per eV and atom and averaged over about 0.1 eV, is highest (1.49) at the lower end of that range. Within 1.5 eV of the Fermi level it is lowest (0.26) at the upper end of that range."]}, "run_times": {"this_property": ["Our DFT code, r²SCAN single point with density of states (12 atoms, 10×10×10 k-mesh, 19×19×19 k-mesh for the density of states, spin-polarised): 14 min on 16 vCPUs (Intel Xeon)."]}}